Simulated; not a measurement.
{"formula": "MgAg9Zn2", "space_group": "P4/mmm", "property": "electric field gradients and quadrupole couplings", "method": {"name": "r²SCAN", "program": "dft", "known_error": "In our tests on 74 crystals, 83 quadrupole couplings of various elements lay typically 10% from the measured ones, and within 25% four times in five, though small ones can be far off."}, "notes": ["The gradients are for atoms at rest. Vzz is the tensor's principal value of largest size. A coupling is the size of eQVzz/h, for the isotope's tabulated quadrupole moment Q (Stone, IAEA, INDC(NDS)-0833, 2021). A site's number counts its element's sites in the structure's order."], "caution": "Some of these results are doubtful; see the notes after them.", "values": {"sites": {"Mg": {"Vzz_1e21_V_per_m2": 0.14, "asymmetry": 0.0, "isotope": "25Mg", "quadrupole_coupling_size_MHz": 0.662, "highest_NQR_line_MHz": 0.198}, "Ag1": {"Vzz_1e21_V_per_m2": -3.94, "asymmetry": 0.0}, "Ag2": {"Vzz_1e21_V_per_m2": -2.96, "asymmetry": 0.02}, "Ag3": {"Vzz_1e21_V_per_m2": -2.75, "asymmetry": 0.0}, "Ag4": {"Vzz_1e21_V_per_m2": -3.13, "asymmetry": 0.04}, "Zn": {"Vzz_1e21_V_per_m2": -0.14, "asymmetry": 0.0, "Vzz_axis": "along c", "isotope": "67Zn", "quadrupole_coupling_size_MHz": 0.425, "highest_NQR_line_MHz": 0.127}}}, "structure": {"cell": {"a": 4.071, "c": 12.177}, "sites": [["Mg", "1a", 0, 0, 0], ["Ag", "1c", 0.5, 0.5, 0], ["Ag", "2e", 0, 0.5, 0.5], ["Ag", "2h", 0.5, 0.5, 0.3363], ["Ag", "4i", 0, 0.5, 0.1717], ["Zn", "2g", 0, 0, 0.3359]], "relaxed_in": "r²SCAN", "starting_structure": "a calculated one from the Alexandria database"}, "ground_state": {"method": "r²SCAN", "program": "dft", "energy_above_hull_meV_per_atom": 12, "magnetic_order": "none"}, "notes_on_the_results": {"notes": ["At Zn, a coarser mesh of k-points changes the gradient by 11%.", "At Mg, Ag1, Ag2, Ag3 and Ag4, a coarser mesh of k-points may change the gradient by up to a quarter, or by 0.04 × 10²¹ V/m² where it is small."]}, "run_times": {"this_property": ["r²SCAN single point with electric field gradients (12 atoms, 968 k-points): 8 s on 16 vCPUs (AMD EPYC).", "r²SCAN single point with electric field gradients (12 atoms, 432 k-points): 34 s on 4 vCPUs (Intel Xeon).", "Together these used 4.4 vCPU-minutes."]}}